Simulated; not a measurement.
{"formula": "BaSrHf2O6", "space_group": "I-42m", "property": "Pockels effect", "method": {"name": "r²SCAN perturbation theory for χ⁽²⁾, the Raman tensors, the Born charges and the vibrations at Γ, in a clamped cell at 0 K and at low optical frequency", "program": "The DFT code, with our own scripts for combining those by Veithen, Gonze and Ghosez's formula", "known_error": "In our tests of χ⁽²⁾, from which the electrons' part follows, on 17 crystals with gaps over 1.5 eV in r²SCAN, a main entry was typically 15% from the one measured with infrared light and at worst 3 times it, in NaNO₂, and small entries were far rougher."}, "notes": ["The electrons' response keeps r²SCAN's own gap, which is about 4.5 eV on its k-mesh, though a mesh can miss the band edges. The electrons' part of r doesn't rest on the vibrations, and is given for its own best directions.", "The values leave out spin–orbit coupling.", "The remaining notes are on the crystal's structure and ground state.", "The gap in r²SCAN is typically 20 to 30% too narrow, by our tests."], "structure": {"cell": {"a": 5.824, "c": 8.34}, "sites": [["Ba", "2a", 0, 0, 0], ["Sr", "2b", 0, 0, 0.5], ["Hf", "4d", 0, 0.5, 0.25], ["O", "4c", 0, 0.5, 0], ["O", "8i", 0.212, 0.212, 0.2595]], "relaxed_in": "r²SCAN", "starting_structure": "a calculated one from the Alexandria database"}, "values": {"largest_r_pm_per_V": null, "largest_n3r_pm_per_V": null, "largest_n3r_over_the_permittivity_along_the_field_pm_per_V": null, "largest_electrons_part_pm_per_V": 0.15, "refractive_indices_for_light_polarised": {"across c": 2.047, "along c": 2.065}}, "ground_state": {"method": "r²SCAN", "program": "dft", "energy_above_hull_meV_per_atom": 14, "magnetic_order": "none"}, "notes_on_the_results": {"notes": ["No r is given. A vibration at Γ is imaginary, at 35i cm⁻¹, so in r²SCAN the crystal would distort, unless zero-point motion or heat holds it. The ions' response is given only at a minimum. That vibration's kinetic energy is 84% O and 16% Sr. Moving the atoms along the vibration at 35i cm⁻¹ would lower the space group to Cm or C2, or further, depending on how its components are combined."]}, "run_times": {"this_property": ["r²SCAN DFPT Raman tensors and χ⁽²⁾ with their ground state (10 atoms, 3×3×3 k-mesh, 5×5×5 k-mesh for the density and further k-points of its own for the field's response): 88 s on 16 vCPUs (AMD EPYC).", "r²SCAN DFPT Γ-point phonons, permittivity and Born charges with their ground state (10 atoms, 75 k-points, further k-points of its own for the field's response): 24 s on 16 vCPUs (AMD EPYC).", "Together these used 30 vCPU-minutes."]}}